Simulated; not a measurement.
{"formula": "Zr3Ru2Au", "space_group": "P4/mmm", "property": "Mössbauer parameters", "of": {"nucleus": "197Au"}, "method": {"name": "r²SCAN", "program": "dft", "known_error": "Those of linear gold(I) were 11 to 38% too small, and those of square-planar gold(III) up to 1.9 mm/s off, most of all where the measured one is near zero."}, "notes": ["Spin–orbit coupling is left out, which can move the gradients at and beside Au. In our tests it moved some heavy elements' by next to nothing, and Bi's in Bi₂Se₃ by over half.", "The line was fitted to shifts from −1.47 to +2.45 mm/s, so one outside that range may be further off."], "values": {"sites": {"Au": {"isomer_shift_mm_per_s": null, "quadrupole_splitting_mm_per_s": 0.07, "Vzz_1e21_V_per_m2": 0.69, "asymmetry": 0, "Vzz_axis": "along c"}}}, "structure": {"cell": {"a": 3.243, "c": 10.397}, "sites": [["Zr", "1a", 0, 0, 0], ["Zr", "2g", 0, 0, 0.3163], ["Ru", "2h", 0.5, 0.5, 0.1587], ["Au", "1d", 0.5, 0.5, 0.5]], "relaxed_in": "r²SCAN", "starting_structure": "a calculated one from the Alexandria database"}, "ground_state": {"method": "r²SCAN", "program": "dft", "energy_above_hull_meV_per_atom": 51, "magnetic_order": "none"}, "notes_on_the_results": {"notes": ["The parameters are for atoms at rest. Velocities are for the γ ray of 77.3 keV. The splitting has the sign of eQVzz, for the ground level's tabulated quadrupole moment Q of +547 mb (Stone, IAEA, INDC(NDS)-0833, 2021).", "At Au the isomer shift comes out as +5.32 mm/s.", "By Löwdin's projections in the DFT code, Au's d orbitals hold 9.57 electrons, and dxy + dx²−y² − (dxz + dyz)/2 − dz² is +0.01, with z along the axis of Vzz. These counts move charge from anions to cations, so they compare only between sites with like neighbours, and to about 0.03 electron. A positive imbalance makes Vzz more positive, but uneven p orbitals, which aren't counted, often outweigh it.", "The isomer shift is against a source in Pt, from the density at the nucleus by a straight line that is fitted to the measured shifts of 12 sites. It misses those by nearly a fifth of their range, so the shift isn't given as a value."]}, "run_times": {"this_property": ["r²SCAN single point with electric field gradients (6 atoms, 3,610 k-points): 29 s on 4 vCPUs (Intel Xeon).", "r²SCAN single point with electric field gradients on a coarser k-mesh as a check (6 atoms, 1,734 k-points): 23 s on 4 vCPUs (Intel Xeon).", "r²SCAN single point (6 atoms, 768 k-points): 14 s on 4 vCPUs (AMD EPYC).", "Together these used 4.4 vCPU-minutes."]}}